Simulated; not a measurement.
{"formula": "VRh3", "space_group": "Pm-3m", "property": "core-level shift in X-ray photoemission", "of": {"line": "V 2p", "reference": "vanadium, in space group 229"}, "method": {"name": "r²SCAN without spin–orbit coupling, with a core electron lifted to the Fermi level on one atom in a supercell of 64 atoms, and the valence electrons relaxed (ΔSCF). Our own script subtracts the reference crystal's result", "program": "VASP 6.6.1", "known_error": "In our tests on 43 lines of metals it missed the measured shifts by 0.3 eV on average, and Pd's and Pt's in intermetallics were about 0.6 too high."}, "notes": ["A positive shift is a higher binding energy than the reference's. The initial-state part is from the level's depth in the ground state, and the screening part is positive where the hole is screened less well than in the reference. Satellites, vibrations and surfaces are left out.", "The level's depth is from the crystal's own cell, and the screening part from two runs of the supercell with the same settings, with the hole and without. There the hole's atom is a species of its own, and the others may have softer PAW files.", "The reference was calculated at its measured structure.", "The remaining notes are on the crystal's structure and ground state.", "A real form can lie above another if it is made at high pressure or temperature. DFT can also misrank two forms, as r²SCAN puts rutile above anatase, and hcp Co above bcc."], "caution": "The crystal's structure or ground state is in some doubt; see the notes after the results.", "structure": {"cell": {"a": 3.774}, "sites": [["V", "1a", 0, 0, 0], ["Rh", "3c", 0, 0.5, 0.5]], "relaxed_in": "r²SCAN", "starting_structure": "a measured one from the Crystallography Open Database"}, "values": {"binding_energy_from_the_fermi_level_eV": 513.5, "binding_energy_shift_eV": 1.4, "initial_state_part_eV": 1.52, "screening_part_eV": -0.12, "counted_from": "the Fermi level", "reference_counted_from": "the Fermi level"}, "ground_state": {"method": "r²SCAN", "program": "our DFT code", "energy_above_hull_meV_per_atom": 9, "magnetic_order": "none"}, "notes_on_the_results": {"notes": ["The remaining notes are on the crystal's structure and ground state.", "The crystal lies 9 meV per atom above another structure of this formula, one from the Materials Project in space group P6_3/mmc."]}, "run_times": {"this_property": ["VASP, r²SCAN ground state with its core levels, 2 runs: 14 s (1 atom, 25×25×25 k-mesh) and 2.9 min (4 atoms, 4,000 k-points) on 16 vCPUs.", "VASP, r²SCAN ΔSCF core-level binding energy from a ground state and a core-hole run, 2 runs: 2.9 min (27 atoms, 4×4×4 k-mesh) and 13 min (64 atoms, 3×3×3 k-mesh) on 16 vCPUs.", "Together these used 5.0 vCPU-hours.", "Its runs, timed or not, include those on its reference."]}}